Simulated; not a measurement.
{"series": "Impurities in place of O in the middle of the oxide, in a stack of monoclinic HfO₂(010) between TiN(001) electrodes with 7.5 more O per nm², by the element", "what_changes": "the element", "about": "These values are gathered from the members' own records, and the series may have further members that aren't given here. A pair of members is compared in the methods that have both. The methods disagree on it if two put it in opposite orders, each by more than any stated margin, and it's otherwise too close to tell if one is within that margin. Signs are counted likewise. A percentage is null where the mean size is within the margin. Agreement between methods doesn't show that they're right.", "quantities": [{"quantity": "the formation energy at the electrode's Fermi level, with atoms from their elements, in eV", "methods_and_checks": ["Plane-wave PAW DFT, with waves that fade out about a cutoff of 510 eV and end at 561, a shifted 2×2×1 k-mesh and 0.2 eV of Gaussian smearing, extrapolated to none. The meta-GGA r²SCAN relaxed all the atoms, and so did the screened hybrid HSE06 for a defect that was put over 3.5 Å into the oxide. The other values, with the meta-GGA LAK's and the GGA PBEsol's, are single points on r²SCAN's structures. Each functional's last run had a search for lower electronic states, and a free spin unless a note says otherwise. A hybrid gives the oxide the widest gap of these, and is the least suited to the metal. Against 10 measured barriers for electrons, in stacks with stoichiometric interfaces, HSE06 was 1.34 eV off on average (42% of their size), mostly too low. That failed our check, as it did no better between like cases than predicting no change. Against 8 measured barriers for electrons, in stacks with oxidised interfaces, HSE06 was 0.80 eV off on average (25% of their size), mostly too low. That failed our check, as it did no better between like cases than predicting no change. A defect's shift of the barrier had the measured sign in 9 of 9 cases in HSE06, as a median over sites, though 7 of those medians were under 0.1 eV. No formation energy or size of a shift was checked. The cell is neutral, so any charge on the defect comes from the electrodes, whose Fermi level sets it. Every value is for this cell's 9.4 × 10¹³ defects per cm², with no correction to a lone defect. Inside the oxide that density favours smaller charges, lowers a positive defect's levels and raises a negative one's. No value has vibrations or temperature. The site lies 10.0 Å from the electrode's outer plane at interface 1, in the monoclinic HfO₂, where O197 had three Hf."], "members": [{"member": "C", "note": "Its charge state is −1 in HSE06, LAK and r²SCAN. In HSE06 the spins of far atoms differ from the clean stack's, which adds noise to that energy.", "HSE06": 9.12, "LAK": 9.41, "r²SCAN": 9.31}, {"member": "Cl", "note": "Its charge state is +1 in HSE06, LAK and r²SCAN.", "HSE06": 4.68, "LAK": 4.97, "r²SCAN": 4.6}, {"member": "F", "note": "Its charge state is +1 in HSE06, LAK and r²SCAN.", "HSE06": -0.1, "LAK": -0.21, "r²SCAN": -0.21}, {"member": "H", "note": "Its charge state is +1 in HSE06, LAK and r²SCAN.", "HSE06": 4.57, "LAK": 4.71, "r²SCAN": 4.67}, {"member": "N", "note": "Its charge state is −1 in HSE06, LAK and r²SCAN. In HSE06 the spins of far atoms differ from the clean stack's, which adds noise to that energy.", "HSE06": 4.22, "LAK": 4.44, "r²SCAN": 4.39}], "agreement": {"margin": 0.05, "all methods": {"on_each_member's_sign": {"agree": 5, "disagree": 0}, "on_each_pair's_order": {"agree": 9, "disagree": 1}}, "LAK against HSE06": {"on_each_member's_sign": {"agree": 5, "disagree": 0}, "on_each_pair's_order": {"agree": 10, "disagree": 0}, "mean_difference": 0.166, "mean_absolute_difference_as_percent_of_the_mean_size": 4.6, "mean_absolute_difference_in_changes_between_members_as_percent_of_their_mean_size": 5.0}, "r²SCAN against HSE06": {"on_each_member's_sign": {"agree": 5, "disagree": 0}, "on_each_pair's_order": {"agree": 9, "disagree": 1}, "mean_difference": 0.054, "mean_absolute_difference_as_percent_of_the_mean_size": 2.9, "mean_absolute_difference_in_changes_between_members_as_percent_of_their_mean_size": 4.5}}}]}